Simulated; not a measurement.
{"material": "amorphous Si₉₂Y₈ oxide", "family": "silicate glasses and oxynitrides", "design": {"base": "Si", "second": "Y", "second_percent": 8, "third": null, "third_percent": 0, "fourth": null, "fourth_percent": 0, "nitrogen": 0}, "nominal_atomic_percent": {"O": 66.22, "Si": 31.08, "Y": 2.7}, "method": "One cell of this glass, which learned potentials quenched from the melt and DFT then relaxed. One cell's values scatter about the glass's. Springs kept the hot anions from pairing. So fast a quench leaves more disorder than a real glass has, and the composition may really crystallise or unmix. VASP then calculated the cells in r²SCAN+rVV10 at one k-point, without spin. A cell counts as relaxed if no force is over 0.15 eV/Å. A learned potential proposes how the ions follow a strain or a field, and directions in which it slides are pinned. That can leave one cell's modulus a fifth too high. The moduli are Voigt's averages, an upper bound. Neighbours are counted within 1.32 times the cation's usual distance to its three nearest anions, and their means are over the cations. The mean bond length averages each kind of bond's median. The formation energy is from the elements' crystals and molecules, whose runs had their own cutoff and k-meshes, with no correction. The electrons' responses are plain r²SCAN's. The spectrum is of independent electrons on a finer mesh, with the empty bands raised by HSE06's shift. Tauc's line is fitted where α is 30,000 to 200,000 per cm, and no gap is given where it ends well below the cells' lowest transitions. The index is at 633 nm, from ε∞ in a finite field, with that spectrum's dispersion.", "check_against_measurements": {"summary": "Against measurements on dense films and bulk glasses of oxides and oxynitrides, this method's mean error, and its root-mean-square error in a change, were: density 1% low and 5% (45 cases); Young's modulus 18% low and 21% (29 cases); index 1% high and 3% (34 cases); dielectric constant κ 3% low and 37% (76 cases); Tauc gap 13% low and 23% (31 cases, and 1 with no value). Over amorphous materials of all sorts, they were 1% high and 2% for 50 bond lengths, and 1% high and 13% for 53 coordination numbers. No formation energy or thermal conductivity was compared.", "properties": {"density": {"bar": "met", "least_change_taken_as_resolved": "12%"}, "Young's modulus": {"bar": "missed, with an error in a change of 21% (23% among films), against a bar of 11% and 64% for predicting no change", "least_change_taken_as_resolved": "26%"}, "refractive index": {"bar": "missed, with an error in a change of 4.1% among films, against a bar of 3.5% and 19% for predicting no change", "least_change_taken_as_resolved": "7%"}, "dielectric constant κ": {"bar": "missed, with an error in a change of 37% (45% among films), against a bar of 15% and 90% for predicting no change", "least_change_taken_as_resolved": "57%"}, "Tauc gap": {"bar": "missed, with an error in a change of 23%, against a bar of 9% and 39% for predicting no change", "least_change_taken_as_resolved": "26%"}, "mean bond length": {"bar": "missed, with an error in a change of 2.7% among films, against a bar of 2% and 22% for predicting no change", "least_change_taken_as_resolved": "4%"}, "mean coordination number": {"bar": "missed, with an error in a change of 13% (15% among films), against a bar of 10% and 69% for predicting no change", "least_change_taken_as_resolved": "17%"}}}, "atoms_in_the_cell": {"O": 66, "Si": 30, "Y": 4}, "density_g_per_cm3": 2.519, "youngs_modulus_gpa": 54.447, "mean_coordination": 4.147, "mean_bond_length_angstrom": 1.711, "formation_energy_ev_per_atom": -3.054, "static_dielectric_constant": 4.86, "refractive_index": 1.516, "tauc_gap_ev": 7.054, "bulk_modulus_gpa": 28.751, "shear_modulus_gpa": 22.986, "electronic_dielectric_constant": 2.27, "hse06_gap_between_levels_at_gamma_ev": 6.319, "failures": [], "structure_from_the_learned_potential": {"cubic_cell_side_angstrom": 11.43, "positions_angstrom": {"O": [[5.088, 0.022, 10.898], [10.918, 9.364, 5.722], [2.697, 9.429, 4.907], [0.606, 1.552, 0.814], [11.233, 4.347, 11.139], [6.648, 10.574, 8.897], [2.493, 0.182, 10.801], [1.547, 10.01, 7.18], [10.053, 8.958, 3.241], [7.904, 2.345, 7.169], [8.374, 9.686, 5.047], [3.65, 7.118, 9.432], [0.248, 6.156, 1.476], [8.378, 3.859, 9.175], [1.864, 2.779, 10.298], [5.231, 5.728, 4.616], [0.822, 5.069, 5.738], [6.93, 5.461, 11.275], [3.999, 10.888, 6.697], [1.126, 2.054, 3.396], [6.75, 1.702, 9.556], [10.599, 4.332, 7.752], [5.104, 6.241, 7.253], [9.714, 10.723, 1.315], [7.142, 2.487, 4.638], [10.649, 11.141, 7.6], [9.163, 5.522, 1.24], [5.085, 8.106, 0.654], [8.513, 8.666, 8.51], [6.575, 7.97, 4.245], [0.901, 7.625, 9.627], [0.636, 10.668, 2.669], [1.241, 7.827, 3.211], [8.555, 8.734, 11.346], [0.339, 0.837, 9.653], [2.589, 6.888, 5.241], [10.821, 3.667, 2.164], [1.979, 6.105, 7.784], [3.713, 8.438, 7.233], [2.406, 7.705, 0.878], [0.054, 2.602, 5.874], [7.637, 11.274, 11.233], [3.914, 0.883, 4.513], [7.566, 3.577, 1.81], [9.543, 7.271, 5.252], [9.841, 4.548, 5.226], [6.744, 6.135, 2.291], [5.896, 3.882, 6.499], [3.81, 8.071, 3.022], [2.129, 5.363, 10.392], [9.956, 10.477, 10.116], [1.801, 3.808, 1.261], [5.926, 8.085, 8.923], [11.362, 8.699, 1.029], [10.04, 1.486, 3.943], [3.401, 4.612, 6.125], [3.566, 1.154, 1.525], [3.531, 10.098, 1.317], [5.831, 10.53, 4.758], [5.735, 1.219, 6.465], [9.574, 6.157, 9.512], [6.526, 8.999, 6.7], [0.671, 0.243, 5.317], [8.484, 5.69, 7.152], [7.743, 5.546, 4.531], [9.28, 1.381, 9.151]], "Si": [[3.759, 0.065, 0.393], [4.947, 5.095, 6.101], [11.079, 4.101, 6.231], [3.763, 8.457, 1.413], [1.444, 4.12, 11.091], [4.882, 0.214, 5.553], [10.403, 0.265, 9.097], [10.654, 4.967, 1.103], [2.086, 6.611, 9.341], [6.806, 9.312, 5.142], [1.352, 1.317, 10.784], [0.024, 1.569, 4.615], [0.764, 2.732, 1.931], [6.495, 0.2, 10.127], [6.657, 2.489, 6.132], [8.904, 10.314, 11.418], [7.046, 9.148, 8.214], [0.22, 10.585, 6.456], [4.583, 7.461, 8.166], [6.503, 6.395, 3.867], [7.537, 5.055, 1.254], [9.259, 5.022, 8.463], [10.835, 9.856, 2.126], [9.72, 8.826, 4.799], [0.968, 7.581, 1.615], [2.587, 7.999, 4.092], [8.035, 2.334, 8.773], [2.202, 5.685, 6.256], [2.99, 9.678, 6.532], [8.893, 5.855, 5.609]], "Y": [[8.728, 3.143, 3.529], [2.579, 0.099, 3.125], [10.239, 8.113, 9.801], [6.72, 7.496, 10.992]]}}, "structure_relaxed_by_dft": {"cubic_cell_side_angstrom": 11.411, "positions_angstrom": {"O": [[5.068, 0.014, 10.864], [10.908, 9.342, 5.704], [2.696, 9.419, 4.901], [0.605, 1.544, 0.816], [11.212, 4.329, 11.115], [6.658, 10.554, 8.885], [2.471, 0.15, 10.776], [1.545, 9.982, 7.179], [10.049, 8.919, 3.22], [7.908, 2.365, 7.154], [8.367, 9.667, 5.016], [3.656, 7.115, 9.425], [0.234, 6.149, 1.465], [8.355, 3.859, 9.183], [1.878, 2.767, 10.286], [5.211, 5.715, 4.608], [0.8, 5.077, 5.741], [6.902, 5.429, 11.236], [3.995, 10.883, 6.688], [1.126, 2.053, 3.399], [6.722, 1.706, 9.527], [10.571, 4.326, 7.758], [5.105, 6.232, 7.24], [9.7, 10.709, 1.319], [7.128, 2.492, 4.624], [10.625, 11.12, 7.582], [9.127, 5.496, 1.243], [5.091, 8.095, 0.649], [8.526, 8.656, 8.476], [6.556, 7.958, 4.227], [0.911, 7.63, 9.63], [0.642, 10.654, 2.67], [1.238, 7.82, 3.199], [8.536, 8.728, 11.335], [0.328, 0.848, 9.631], [2.582, 6.88, 5.234], [10.8, 3.659, 2.162], [1.974, 6.113, 7.777], [3.723, 8.427, 7.221], [2.411, 7.678, 0.87], [0.074, 2.597, 5.883], [7.62, 11.278, 11.221], [3.907, 0.908, 4.512], [7.521, 3.552, 1.803], [9.537, 7.248, 5.244], [9.811, 4.52, 5.229], [6.718, 6.124, 2.274], [5.881, 3.871, 6.497], [3.81, 8.056, 3.018], [2.125, 5.358, 10.376], [9.931, 10.47, 10.103], [1.801, 3.802, 1.263], [5.939, 8.068, 8.907], [11.355, 8.694, 1.009], [10.027, 1.48, 3.953], [3.382, 4.601, 6.124], [3.542, 1.155, 1.504], [3.527, 10.074, 1.315], [5.814, 10.515, 4.738], [5.754, 1.205, 6.461], [9.548, 6.158, 9.522], [6.528, 8.992, 6.682], [0.684, 0.24, 5.314], [8.461, 5.683, 7.148], [7.725, 5.539, 4.518], [9.251, 1.38, 9.133]], "Si": [[3.744, 0.053, 0.383], [4.93, 5.081, 6.093], [11.054, 4.09, 6.236], [3.763, 8.436, 1.408], [1.448, 4.111, 11.074], [4.879, 0.224, 5.542], [10.377, 0.269, 9.077], [10.623, 4.955, 1.094], [2.092, 6.611, 9.336], [6.796, 9.301, 5.12], [1.35, 1.306, 10.764], [0.033, 1.568, 4.62], [0.763, 2.726, 1.934], [6.478, 0.206, 10.106], [6.656, 2.49, 6.122], [8.882, 10.31, 11.406], [7.053, 9.132, 8.194], [0.223, 10.562, 6.446], [4.59, 7.451, 8.156], [6.48, 6.38, 3.851], [7.498, 5.025, 1.241], [9.233, 5.022, 8.468], [10.826, 9.839, 2.118], [9.712, 8.799, 4.78], [0.97, 7.565, 1.602], [2.583, 7.989, 4.085], [8.014, 2.341, 8.76], [2.189, 5.682, 6.251], [2.992, 9.668, 6.529], [8.872, 5.836, 5.601]], "Y": [[8.71, 3.127, 3.506], [2.585, 0.107, 3.121], [10.237, 8.108, 9.794], [6.728, 7.467, 10.985]]}}, "run_times": ["melt and quench on the learned potential PET-MAD-S 1.6 (with VASP's single points, to correct its pressure), 6 runs (98 to 101 atoms): 3,933 to 9,292 s each on 4 vCPUs (AMD EPYC, Intel Xeon).", "r²SCAN+rVV10 relaxation in VASP, 6 runs (98 to 101 atoms): 235 to 758 s each on 16 vCPUs (AMD EPYC, Intel Xeon).", "r²SCAN response to a field in VASP, 4 runs (98 to 101 atoms): 746 to 1,738 s each on 16 vCPUs (AMD EPYC, Intel Xeon).", "r²SCAN response to a field in VASP (again, by damped steps, as the Born charges had missed their sum rule), 3 runs (98 to 100 atoms): 1,736 to 2,509 s each on 16 vCPUs (AMD EPYC, Intel Xeon).", "r²SCAN+rVV10 force constants in VASP, 4 runs (98 to 101 atoms): 559 to 653 s each on 16 vCPUs (AMD EPYC, Intel Xeon).", "r²SCAN+rVV10 elastic constants in VASP, 6 runs (98 to 101 atoms): 814 to 1,884 s each on 16 vCPUs (AMD EPYC, Intel Xeon).", "HSE06 levels in VASP, 4 runs (98 to 101 atoms): 147 to 246 s each on 16 vCPUs (AMD EPYC).", "r²SCAN optical spectrum in VASP, 4 runs (98 to 101 atoms): 620 to 735 s each on 16 vCPUs (AMD EPYC)."]}